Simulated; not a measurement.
{"step": "CHOH* → HCO* + H*", "face": "Mo₃Si(110)", "about": "Part of a network of reactions for the thermal atomic layer deposition of Mo3Si on itself. The slab was cut from the crystal at rev-vdW-DF2's lattice (a = 4.891 Å), and is 6.7 Å thick, with its lowest 44% of atoms held and Si outermost. In rev-vdW-DF2 it had the lowest surface energy of 15 endings of 5 low-index faces that aren't polar, each in its smallest cell, at chemical potentials midway between those of the film's equilibria with its two neighbouring solids. In rev-vdW-DF2's tests of this slab with Cl, CO and an adatom, a finer k-mesh than the energies' moved an energy of adsorption by up to 0.008 eV (0.5%), a wider cell (where the site was the same) by 0.005 eV (0.3%), and more held layers by 0.05 eV (3.1%), where the percentages are of those energies' mean size.", "method": "Plane-wave PAW DFT in our DFT code. rev-vdW-DF2 made the structures and vibrations, from starts that learned potentials proposed, and r²SCAN+rVV10, optB88-vdW and RPBE are single points on those structures. optB88-vdW is close kin to rev-vdW-DF2, so their agreement shows little, and RPBE has no dispersion, so it binds large fragments too weakly. A star marks what is adsorbed. Each fragment is alone in its cell on a clean face, where a film that grows is crowded and rough. Energies are electronic, with no zero-point energy unless they say so. The slab is Mo48Si24, with its lowest 32 atoms held, in a cell of 1.35 nm² by 22.5 Å, with a dipole correction. Its k-mesh is 2×2 shifted for structures and 3×3 shifted for energies, which are extrapolated from a Gaussian smearing of 0.2 eV. Each energy had a search for lower electronic states. rev-vdW-DF2's also tested for a magnet, and the other methods have spin only where it found one. Wavenumbers are with the slab held still, so by the reduced mass the stretch of a bond to one of its atoms is too low, by up to about half where that atom is much the lighter. Reactants and products are each at their lowest found, and apart, from runs that aren't among those timed here. Atoms count as bonded within 1.22 times the sum of their covalent radii plus 0.1 Å, and hollows of different stacking aren't told apart.", "search": "The learned potential PET-MAD began 18 scans and 40 guesses with the bonds half made, and refined the lowest, which it also tried at 24 other places. Another learned potential climbed from 32 copies of the lowest tops. DFT tried 3 of the lowest paths, and a lower one may exist. Moves between sites and conformers are taken to be faster than the step. One calculator jumped between all these structures, which is the likely cause of any warning on its trajectory's energy.", "known_errors": ["Against 15 barriers of small molecules on Ru, Rh, Ir and NiAl, derived from measurements (three are those of functionals that match molecular beams, one of them RPBE), the mean absolute error was 0.41 eV (46% of the mean size) in rev-vdW-DF2, 0.50 (55%) in r²SCAN+rVV10, 0.35 (39%) in optB88-vdW and 0.16 (18%) in RPBE. On average rev-vdW-DF2 put the 7 from the gas 0.56 eV (77%) too low, the 5 splittings on the surface 0.29 eV (31%) too low and the 3 recombinations 0.28 eV (22%) too high. In rev-vdW-DF2, 29 differences between them of over 0.2 eV (0.87 on average) were 58% off, and 86% had the right sign. So rev-vdW-DF2 missed our pass mark (0.2 eV and 25%, with differences under 50% off and 85% right in sign). RPBE met it. Trends between faces are barely tested. No measured case had a halogen, a precursor or a large ligand, or was on Mo or a silicide.", "A random 162 steps were searched again on PET-MAD alone, about three times as hard and from another seed. In rev-vdW-DF2 its top was over 0.1 eV lower (about 14% of a typical barrier) in 24, and that much higher in 11. Only 10 of the lower ones were converged saddles that lead to the products, and those were at most 0.5 eV lower.", "As a test of the program alone, VASP made r²SCAN+rVV10 single points on the same structures for 1099 steps of smaller fragments without spin. Its barriers differed from our DFT code's by a mean 0.004 eV (0.6% of their mean size), and by at most 0.03."], "outcome": "The top is a saddle that was converged on DFT's forces, with a negative curvature along its mode. DFT relaxations from its two sides gave the structures before and after it. Those could stop at 0.05 eV/Å, so either may be a shelf and no true minimum.", "top_above_the_reactants_eV": {"rev-vdW-DF2": 0.66, "r²SCAN+rVV10": 0.74, "optB88-vdW": 0.68, "RPBE": 0.68, "range": "0.08 eV, 12% of their mean size (0.08 eV without RPBE)"}, "reaction_energy_eV": {"rev-vdW-DF2": -0.06, "r²SCAN+rVV10": 0.03, "optB88-vdW": -0.03, "RPBE": 0.01, "range": "0.09 eV, of values near zero (0.09 eV without RPBE)", "signs": "too near zero to tell"}, "rates": {"about": "By transition-state theory, at kT/h over the highest in free energy of the top and the two sides, with no tunnelling, diffusion or count of equivalent paths. Where two fragments meet, a constant is per site, and is to be multiplied by both coverages. The adsorbate's atoms vibrate harmonically on a rigid slab, with imaginary modes and those under 50 cm⁻¹ raised to that, which understates the entropy of what is loosely bound.", "°C": [200, 300, 400], "forward": {"rev-vdW-DF2_zero_point_change_to_the_top_eV": -0.2, "rev-vdW-DF2_prefactor_over_the_top_at_300_°C_per_s": "1.0e+13", "log10_rate_constant_per_s": {"rev-vdW-DF2": [8.0, 8.9, 9.6], "r²SCAN+rVV10": [7.2, 8.3, 9.0], "optB88-vdW": [7.8, 8.7, 9.4], "RPBE": [7.8, 8.8, 9.5], "range": [0.8, 0.6, 0.6], "range_without_RPBE": [0.8, 0.6, 0.6]}}, "backward": {"rev-vdW-DF2_zero_point_change_to_the_top_eV": -0.07, "rev-vdW-DF2_prefactor_over_the_top_at_300_°C_per_s": "1.0e+13", "log10_rate_constant_per_s": {"rev-vdW-DF2": [6.0, 7.3, 8.2], "r²SCAN+rVV10": [6.2, 7.4, 8.3], "optB88-vdW": [6.1, 7.3, 8.2], "RPBE": [6.6, 7.8, 8.6], "range": [0.6, 0.5, 0.4], "range_without_RPBE": [0.2, 0.1, 0.1]}}}, "in_rev-vdW-DF2": {"apart": {"CHOH*": "C to 1 Mo and 1 Si; O to 1 Mo", "HCO*": "C to 1 Mo and 1 Si; O to 1 Mo", "H*": "H to 3 Mo"}, "along_the_path": {"before": {"eV_against_the_top_on_the_structures_mesh": -0.6, "parting_O3–H4_Å": 0.98, "bonded": "C to 1 Mo and 1 Si; O to 1 Mo"}, "top": {"eV_against_the_top_on_the_structures_mesh": 0.0, "parting_O3–H4_Å": 1.38, "bonded": "C to 1 Mo and 1 Si; O to 1 Mo; H to 1 Si"}, "after": {"eV_against_the_top_on_the_structures_mesh": -0.78, "parting_O3–H4_Å": 2.56, "bonded": "C to 1 Mo and 1 Si; O to 1 Mo; H to 1 Si"}}, "at_the_top": {"bonds_to_the_slab_Å": {"C1–Si(s)": [1.96], "C1–Mo(s)": [2.18], "O3–Mo(s)": [2.19], "H4–Si(s)": [1.69]}, "own_bonds_Å": {"C1–H2": 1.1, "C1–O3": 1.39}, "bader_charge_e": -1.34, "bader_charges_e": {"C1": -0.34, "H2": 0.05, "O3": -1.0, "H4": -0.05}, "work_function_eV": {"clean": 4.7, "with_it": 4.75}, "d_band_centre_of_the_bonded_atoms_when_clean_eV": -0.28, "largest_move_of_a_slab_atom_Å": 0.19, "wavenumbers_cm-1": "1230i 215 250 344 370 513 715 773 998 1107 1197 2925", "structure_Å": "C1 0.00 0.00 1.24; H2 0.03 0.62 2.16; O3 -0.21 -1.35 1.51; H4 -1.55 -1.54 1.26; Mo(s) -0.93 0.89 -0.53; Si(s) 1.53 0.12 0.03; Mo(s) -0.20 -2.16 -0.52; Si(s) -2.70 -1.30 0.04"}}, "run_times": ["a search for a fragment's poses with the learned potential PET-MAD (76 atoms): 236 s on 16 vCPUs (AMD EPYC).", "a search for a step's saddles with the learned potential PET-MAD (76 atoms): 1,201 s on 16 vCPUs (AMD EPYC).", "rev-vdW-DF2 search for a saddle and its ends in our DFT code, with the learned potential PET-MAD choosing the steps (76 atoms): 737 s on 16 vCPUs (AMD EPYC).", "rev-vdW-DF2 relaxation of a slab in our DFT code (72 atoms): 31 s on 16 vCPUs (AMD EPYC).", "rev-vdW-DF2 single point on a slab in our DFT code, with a search for lower electronic states, 3 runs (72 to 76 atoms): 19 to 470 s each on 16 vCPUs (AMD EPYC).", "r²SCAN+rVV10 single point on a slab in our DFT code, with a search for lower electronic states, 2 runs (72 to 76 atoms): 95 to 184 s each on 16 vCPUs (AMD EPYC).", "optB88-vdW single point on a slab in our DFT code, with a search for lower electronic states, 2 runs (72 to 76 atoms): 30 to 82 s each on 16 vCPUs (AMD EPYC).", "RPBE single point on a slab in our DFT code, with a search for lower electronic states, 2 runs (72 to 76 atoms): 39 to 60 s each on 16 vCPUs (AMD EPYC).", "searches for saddles and their ends with a learned potential, and not DFT (76 atoms): 15 s on one shared H100.", "rev-vdW-DF2 force constants of an adsorbate by finite differences in our DFT code (76 atoms): 1,027 s on 16 vCPUs (Intel Xeon)."]}